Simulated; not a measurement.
{"formula": "TaCo4Au", "space_group": "F-43m", "property": "relaxed structure and formation energy", "method": {"name": "r²SCAN", "program": "our DFT code", "known_error": "On magnetic metals in our tests, it missed measured formation enthalpies by 0.08 eV per atom and volumes by 2% on average. Its competing phases and elements may have used any of our builds. Put on one zero, their energies agreed within 0.13 meV per atom in nine of ten, but about one magnetic run in fifty ended in another state."}, "notes": ["A learned potential took the relaxation's first steps, and DFT finished it. No distortion of lower symmetry was looked for, except any that an order of spins or orbitals brings, so the crystal may be unstable against one.", "The values with spin–orbit coupling rest on a further run, with no atom moved and the spins started along c. All the others leave it out. In our tests on six compounds, our DFT code and VASP differed by 0.01 eV per atom on average in the coupling's effect on the formation energy.", "The hull is built from a list of measured and predicted phases of these elements, in the same method. Most of those were relaxed by a learned potential and then loosely by DFT, which in a few left the potential's cell as it was.", "In our tests the cohesive energies of 22 transition metals missed by 0.4 eV per atom on average, and a compound carries its elements' errors in proportion.", "The states at the Fermi level are averaged over about 0.1 eV.", "The formation energy is relative to bcc Ta, ferromagnetic fcc Co (lower in r²SCAN than its usual form) and fcc Au.", "Our list of phases has no other structure of this formula, so none was compared.", "r²SCAN puts the magnetic metals Cr, Fe and Co too low in energy beside many of their compounds, so one that has been made can seem unstable, most of all where that element is among its competing phases. In our tests, the formation energies of CoSb, Co₂P, Zr₂Co, HfCo₂, FeGe, FeSi and Cr₃Si lay about 0.1 to 0.2 eV per atom above measured ones, but those of Pt's alloys with Cr or Fe (CrPt₃, FePt, FePt₃ and Fe₃Pt) lay about as far below.", "r²SCAN can give a metal moments that are too large, or that the real one lacks, and can choose the wrong order."], "values": {"formation_energy_eV_per_atom": -0.044, "energy_above_hull_meV_per_atom": 25, "cohesive_energy_eV_per_atom": 5.09, "band_gap_eV": 0.0, "states_at_fermi_level_per_eV_per_atom": 0.97, "unenhanced_sommerfeld_coefficient_mJ_per_K2_per_mol_of_atoms": 2.28, "density_g_per_cm3": 13.3, "volume_Å3_per_atom": 12.77, "magnetic_order": "ferromagnetic", "kind_of_order_is_decided_in_this_method": true, "net_moment_μB_per_formula_unit": 5.96, "formation_energy_with_spin_orbit_eV_per_atom": -0.056, "band_gap_with_spin_orbit_eV": 0.0, "states_at_fermi_level_with_spin_orbit_per_eV_per_atom": 1.03, "dimensions_of_bonding": 3, "is_polar": false, "nearest_neighbours_Å": {"Co–Co": 2.37, "Ta–Co": 2.79, "Co–Au": 2.8}, "neighbours": {"Ta": "12 Co at 2.79 Å and 4 Au at 2.92 Å", "Co": "6 Co (3 at 2.37 and 3 at 2.40 Å), 3 Ta at 2.79 Å and 3 Au at 2.80 Å [icosahedron]", "Au": "12 Co at 2.80 Å and 4 Ta at 2.92 Å"}, "lowest_mixture_of_other_formulas": [{"formula": "Co", "share_of_atoms": 0.5}, {"formula": "TaCo", "space_group": "Pm-3m", "share_of_atoms": 0.333, "formation_energy_eV_per_atom": -0.207, "structure_is_from": "the Materials Project"}, {"formula": "Au", "share_of_atoms": 0.167}], "energy_above_that_mixture_meV_per_atom": 25}, "structure": {"cell": {"a": 6.743}, "sites": [["Ta", "4a", 0, 0, 0], ["Co", "16e", 0.6259, 0.6259, 0.6259], ["Au", "4c", 0.25, 0.25, 0.25]], "relaxed_in": "r²SCAN", "before_relaxation": {"source": "a calculated one from the Alexandria database", "space_group": "F-43m", "cell": {"a": 6.747}, "sites": [["Ta", "4a", 0, 0, 0], ["Co", "16e", 0.625, 0.625, 0.625], ["Au", "4c", 0.25, 0.25, 0.25]]}}, "run_times": {"relaxation_and_ground_state": ["The learned potential PET-OMat, first guess at the structure, which DFT may not use (6 atoms): 10 s on 4 vCPUs (AMD EPYC).", "Our DFT code, r²SCAN single point, 2 runs (6 atoms, spin-polarised): 11 s (5×5×5 k-mesh) and 21 s (432 k-points, light settings) on 4 vCPUs.", "Our DFT code, r²SCAN relaxation (6 atoms, 8×8×8 k-mesh, spin-polarised, 5 steps): 18 s on 4 vCPUs (AMD EPYC).", "Our DFT code, r²SCAN relaxation, 4 runs (spin-polarised): from 12 s (12 atoms, 256 k-points, 6 steps) to 40 s (12 atoms, 784 k-points, 5 steps) on 16 vCPUs (AMD EPYC), summing to 88 s.", "Our DFT code, r²SCAN single point, 11 runs: from 6 s (6 atoms, 432 k-points, light settings) to 31 s (12 atoms, 256 k-points, spin-polarised, light settings) on 4 vCPUs, summing to 3.8 min.", "Our DFT code, r²SCAN single point (12 atoms, 784 k-points, spin-polarised): 19 s on 16 vCPUs (AMD EPYC).", "Our DFT code, r²SCAN single point with band energies (6 atoms, 11×11×11 k-mesh, bands at 108 k-points, spin-polarised): 26 s on 4 vCPUs (Intel Xeon).", "Our DFT code, r²SCAN single point with density of states (6 atoms, 6×6×6 k-mesh, 12×12×12 k-mesh for the density of states, spin-polarised): 20 s on 4 vCPUs (Intel Xeon).", "Our DFT code, r²SCAN+SOC single point with density of states (6 atoms, 6×6×6 k-mesh, 12×12×12 k-mesh for the density of states): 23 s on 16 vCPUs (AMD EPYC).", "Together these used 57 vCPU-minutes."]}}